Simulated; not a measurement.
{"formula": "LaB4", "space_group": "P4/mbm", "property": "relaxed structure and ground state", "method": {"name": "MS2", "program": "VASP 6.6.1", "in_general": "The crystal is relaxed with density functional theory in VASP, a plane-wave PAW code, using MS2, a meta-GGA functional, with spin. DFT starts from a learned potential's guess (PET-MAD or PET-OMat) where that lies near the starting structure, and from the starting structure too where the guess goes far. A few collinear magnetic orders are tried wherever a moment survives, and the relaxation keeps the starting symmetry unless such an order lowers it. All this is at 0 K, for perfectly ordered crystals, without zero-point energy, spin–orbit coupling, a Hubbard U or long-range dispersion forces. VASP gives the energies, forces and stresses, and our own optimiser moves the atoms and the cell, with the stress corrected for the finite cutoff. In our tests, runs on one structure settled in states up to 0.17 eV per atom apart, and volumes were up to 8% too small."}, "structure": {"cell": {"a": 7.265, "c": 4.163}, "sites": [["La", "4g", 0.184, 0.684, 0], ["B", "4e", 0, 0, 0.2058], ["B", "4h", 0.4117, 0.9117, 0.5], ["B", "8j", 0.0385, 0.1736, 0.5]], "relaxed_in": "MS2", "starting_structure": "a measured one from the Crystallography Open Database", "before_relaxation": {"space_group": "P4/mbm", "cell": {"a": 7.324, "c": 4.181}, "sites": [["La", "4g", 0.1834, 0.6834, 0], ["B", "4e", 0, 0, 0.2088], ["B", "4h", 0.4116, 0.9116, 0.5], ["B", "8j", 0.0394, 0.1743, 0.5]]}}, "values": {"volume_Å3_per_atom": 10.99, "density_g_per_cm3": 5.51, "formation_energy_eV_per_atom": -0.581, "band_gap_eV": 0.0, "magnetic_order": "none"}, "measured": ["Measured at an unlisted temperature: a = 7.324 Å and c = 4.181 Å (Kato et al., Acta Crystallographica B, 1974; COD 2105437). The relaxed volume is 2.0% smaller. In the measured cell, the relaxed fractional coordinates put every atom within 0.02 Å of its measured place."], "notes_on_the_results": {"notes": ["Relaxed LaB₄: space group P4/mbm, 20 atoms in the primitive cell, 10.99 Å³ per atom, 5.51 g/cm³", "Neighbours: La has 18 B at 2.79 to 3.13 Å and 5 La (4 at 3.76 and 1 at 3.78 Å). B1 has 5 B (1 at 1.71 and 4 at 1.78 Å) and 4 La at 2.79 Å. B2 has 3 B (2 at 1.77 and 1 at 1.82 Å) and 6 La (4 at 2.95 and 2 at 3.13 Å). B3 has 5 B (1 at 1.77, 2 at 1.78 and 2 at 1.83 Å) and 4 La (2 at 2.83 and 2 at 2.90 Å).", "Formation energy: −0.581 eV per atom, from double hcp La (space group P6_3/mmc) and α-rhombohedral B (space group R-3m).", "Magnetism: no moments survive from a start with parallel spins.", "Band gap (MS2): none, as the valence and conduction bands overlap, by at least 0.66 eV. The density of states at the Fermi level, averaged over about 0.1 eV, is 0.11 per eV per atom."]}, "run_times": {"this_calculation": ["VASP, MS2 single point, 2 runs (20 atoms): 2.9 min (24 k-points, spin-polarised, light settings) and 10 min (216 k-points) on 4 vCPUs.", "The learned potential PET-OMat, finite-difference Hessian to precondition DFT's relaxation (20 atoms): 12 s on 4 vCPUs (AMD EPYC).", "VASP, MS2 relaxation (20 atoms, 80 k-points, 4 steps): 3.7 min on 16 vCPUs (Intel Xeon).", "VASP, MS2 single point with band energies (20 atoms, 192 k-points, bands at 279 k-points): 15 min on 16 vCPUs (AMD EPYC).", "Together these used 5.7 vCPU-hours."]}}